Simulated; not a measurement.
{"formula": "CaLaMg2Au4", "space_group": "R-3m", "property": "electric field gradients and quadrupole couplings", "method": {"name": "r²SCAN", "program": "dft", "known_error": "These runs use's own PAW data, which differ from the ground state's."}, "notes": ["The gradients are for atoms at rest. Vzz is the tensor's principal value of largest size. A coupling is the size of eQVzz/h, for the isotope's tabulated quadrupole moment Q (Stone, IAEA, INDC(NDS)-0833, 2021). A site's number counts its element's sites in the structure's order.", "Spin–orbit coupling is left out, which can move the gradients at and beside Au. In our tests it moved some heavy elements' by next to nothing, and Bi's in Bi₂Se₃ by over half."], "caution": "Some of these results are doubtful; see the notes after them.", "values": {"sites": {"Ca": {"Vzz_1e21_V_per_m2": -1.24, "asymmetry": 0.0, "isotope": "43Ca", "quadrupole_coupling_size_MHz": 1.23, "highest_NQR_line_MHz": 0.263}, "La": {"Vzz_1e21_V_per_m2": -7.15, "asymmetry": 0.0, "isotope": "139La", "quadrupole_coupling_size_MHz": 35.6, "highest_NQR_line_MHz": 7.63}, "Mg": {"Vzz_1e21_V_per_m2": 2.35, "asymmetry": 0.0, "isotope": "25Mg", "quadrupole_coupling_size_MHz": 11.3, "highest_NQR_line_MHz": 3.39}, "Au1": {"Vzz_1e21_V_per_m2": 16.4, "asymmetry": 0.0, "Vzz_axis": "along c (towards a neighbouring Ca)", "isotope": "197Au", "quadrupole_coupling_size_MHz": 216, "highest_NQR_line_MHz": 108}, "Au2": {"Vzz_1e21_V_per_m2": 16.8, "asymmetry": 0.0, "Vzz_axis": "along c", "isotope": "197Au", "quadrupole_coupling_size_MHz": 222, "highest_NQR_line_MHz": 111}}}, "structure": {"cell": {"a": 4.688, "c": 28.571}, "sites": [["Ca", "3a", 0, 0, 0], ["La", "3b", 0, 0, 0.5], ["Mg", "6c", 0, 0, 0.2549], ["Au", "6c", 0, 0, 0.1058], ["Au", "6c", 0, 0, 0.3901]], "relaxed_in": "r²SCAN", "starting_structure": "a calculated one from the Alexandria database"}, "ground_state": {"method": "r²SCAN", "program": "dft", "energy_above_hull_meV_per_atom": 22, "magnetic_order": "none"}, "notes_on_the_results": {"notes": ["By Löwdin's projections in the DFT code, Au1's d orbitals hold 9.71 electrons, and dxy + dx²−y² − (dxz + dyz)/2 − dz² is 0.00, with z along the axis of Vzz; Au2's d orbitals hold 9.75 electrons, and dxy + dx²−y² − (dxz + dyz)/2 − dz² is +0.01, with z along the axis of Vzz. These counts move charge from anions to cations, so they compare only between sites with like neighbours, and to about 0.03 electron. A positive imbalance makes Vzz more positive, but uneven p orbitals, which aren't counted, often outweigh it.", "The gradient at Au1 and Au2 is less sure than the known error says. Those of linear gold(I) were 11 to 38% too small, and those of square-planar gold(III) up to 1.9 mm/s off, most of all where the measured one is near zero.", "At Ca, La and Mg, a coarser mesh of k-points may change the gradient by up to a quarter, or by 0.04 × 10²¹ V/m² where it is small."]}, "run_times": {"this_property": ["r²SCAN single point with electric field gradients (8 atoms, 2,700 k-points): 93 s on 4 vCPUs (Intel Xeon).", "r²SCAN single point with electric field gradients on a coarser k-mesh as a check (8 atoms, 1,323 k-points): 91 s on 4 vCPUs (Intel Xeon).", "r²SCAN single point (8 atoms, 578 k-points): 26 s on 4 vCPUs (AMD EPYC).", "Together these used 14 vCPU-minutes."]}}